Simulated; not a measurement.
{"formula": "Fr5KH6", "space_group": "C2/m", "property": "refractive index and optical absorption", "method": {"name": "r²SCAN+rVV10 by independent particles, moved to HSE06's gap, without excitons, local fields, phonons or spin–orbit coupling", "program": "dft", "known_error": "In our tests on 54 crystals with direct gaps over 1.2 eV, it missed the refractive index measured below the gap by 3% on average, while Abbe numbers were about a quarter too high, and absorption near the edge was often only half the measured."}, "notes": ["The onsets share the error of HSE06's gap. In our tests on 150 semiconductors to which it gave 1 to 4 eV, HSE06 missed the measured gap by 0.3 eV on average, and was up to about 1 eV too narrow in ionic ones.", "The remaining notes are on the crystal's structure and ground state.", "Nearly all the compounds of Fr from which the hull is built are copies of like elements' compounds, so a missing competing phase is likelier than usual.", "The gap in r²SCAN+rVV10 is typically 20 to 30% too narrow, by our tests."], "structure": {"cell": {"a": 7.706, "b": 13.326, "c": 7.683, "beta": 109.56}, "sites": [["Fr", "2a", 0, 0, 0], ["Fr", "4g", 0, 0.3301, 0], ["Fr", "4h", 0, 0.1664, 0.5], ["K", "2d", 0, 0.5, 0.5], ["H", "4i", 0.2709, 0, 0.7418], ["H", "8j", 0.2327, 0.3455, 0.7354]], "relaxed_in": "r²SCAN+rVV10", "starting_structure": "a guess, made by putting other elements into another crystal's structure, with its cell estimated from like compounds, by learned potentials and a fit to DFT's volumes"}, "values": {"refractive_index_at_long_wavelengths": 1.79, "electronic_permittivity": 3.19, "refractive_index_at_589_nm": 1.87, "birefringence_at_long_wavelengths": 0.001, "birefringence_at_589_nm": 0.002, "abbe_number": 10, "onset_of_direct_absorption_at_1_per_μm_eV": 2.91, "onset_above_band_gap_eV": 0.04, "onset_of_direct_absorption_at_10_per_μm_eV": 3.7, "direct_absorption_at_589_nm_per_μm": 0, "efficiency_of_an_ideal_solar_cell_0.5_μm_thick_by_direct_absorption_percent": 5.6}, "ground_state": {"method": "r²SCAN+rVV10", "program": "dft", "energy_above_hull_meV_per_atom": 13, "magnetic_order": "none"}, "notes_on_the_results": {"notes": ["Every transition is moved up by 0.60 eV, which makes the least direct gap 2.89 eV, as in HSE06. That is also its band gap, to within 0.02 eV.", "The transition across r²SCAN+rVV10's least direct gap, at Γ, is allowed: its Kane energy 2|p|²/m is 1.33 eV, as a mean over polarisations.", "The polarisations' onsets lie close together: their spread, from where one reaches 1 per μm to where all do, is 0.03 eV.", "Up to 10 eV, the mean ε₂, smoothed by 0.1 eV, has peaks of 2.2 at 4.5 eV, 3.1 at 6.2 eV and 3.3 at 7.4 eV.", "Sunlight (AM1.5G) offers 2.6 mA/cm² above the band gap of 2.87 eV, of which a film 500 nm thick on a mirror, with no reflection at its front, absorbs 2.4. With only the radiative loss of a perfect absorber with that gap, a film's efficiency would be 5.6%."]}, "run_times": {"this_property": ["HSE06 single point with band energies (12 atoms, 3×3×3 k-mesh, bands at 3 k-points): 29 s on 16 vCPUs (Intel Xeon).", "r²SCAN+rVV10 single point with independent-particle optics, 2 runs (12 atoms, 60 k-points): 94 s (1 k-point for the optics, 24 empty bands) and 23 min (65 empty bands, k·p interpolation between the k-points) on 4 vCPUs (Intel Xeon).", "Together these used 1.8 vCPU-hours."]}}